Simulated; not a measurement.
{"film": "CoSi", "face": "CoSi(100)", "precursor": "Co2(CO)8", "co_reactants": ["SiH3N(CH3)2"], "about": "A calculated cycle of thermal atomic layer deposition (ALD), in growth on one face of the film itself, so it says nothing of nucleation on another material. Its values are calculated, and use a measurement only where they say so. The precursor and the process may never have been tried, and volatility wasn't calculated. * marks an adsorbed species, (g) a gas and (s) a solid. Formulas show which atoms are joined, and no multiple bonds.", "caveat": "In rev-vdW-DF2's tests of this slab with Cl, CO and an adatom, a finer k-mesh than the energies' moved an energy of adsorption by up to 0.008 eV (0.5%), a wider cell (where the site was the same) by 0.005 eV (0.3%), and more held layers by 0.01 eV (0.7%), where the percentages are of those energies' mean size. The clean slab has no moment in rev-vdW-DF2, but r²SCAN+rVV10 has a magnetic state that is 20 meV an atom lower, which isn't used.", "series": ["Thermal ALD on CoSi(100) with SiH3N(CH3)2, in which the metal's precursor changes", "Thermal ALD on CoSi(100) from Co2(CO)8, in which the co-reactant changes", "Thermal ALD from Co2(CO)8 and SiH3N(CH3)2, in which the film or its face changes"], "conditions": "Co2(CO)8 at 10 Pa for 2 s, then SiH3N(CH3)2 at 100 Pa for 10 s, each followed by 5 s in vacuum. Single Co(CO)4 units are in equilibrium with larger molecules, which are taken to land as such units with no barrier.", "method": {"slab": "The slab was cut from the crystal at rev-vdW-DF2's lattice (a = 4.419 Å), and is 7.5 Å thick, with its lowest 50% of atoms held and Co and Si outermost. In rev-vdW-DF2 it had the lowest surface energy, by only 1 to 3%, of 29 endings of 6 low-index faces that aren't polar, each in its smallest cell, at chemical potentials midway between those of the film's equilibria with its two neighbouring solids.", "dft": "Plane-wave PAW DFT in our DFT code. Each adsorbed fragment and each step was calculated alone on a slab about 11 to 14 Å wide. Learned potentials proposed poses and paths, and rev-vdW-DF2 gave the structures and the adsorbates' harmonic vibrations. r²SCAN+rVV10, optB88-vdW and RPBE are single points on those. optB88-vdW is close kin to rev-vdW-DF2, so their agreement shows little. RPBE has no dispersion, and can leave a molecule unbound on those structures, which acts as a false barrier to its landing, so its kinetics means little for bulky precursors. r²SCAN+rVV10 would make this slab a magnet, so for states with a moment it ran without spin, and rev-vdW-DF2's change with spin was added. ", "network": "The steps were listed by rule: the loss of each ligand, the scissions of small fragments, chosen transfers of H and of ligands, and the ways to volatile products. A step outside that list may be faster. A metal complex or silane that any of our cycles doses is taken only in the pose in which it lands, even where a step makes it on the face. Some have a form that is lower by 0.2 to about 2 eV, so such a step can be far too slow. A larger ligand breaks down only by the one or two routes that a rough search with the learned potential PET-MAD found easiest, and takes H in one order. That choice matters: for one Ru precursor, adding other cycles' carbon fragments cut the growth 7 to 600 times, and the precursor's own deposition thousands of times.", "rates": "Harmonic transition-state theory, on the adsorbates' own modes less a saddle's lowest, with those under 50 cm⁻¹ raised to that, and ideal gases with their full entropy. There's no tunnelling, and equivalent paths count once. Diffusion and a molecule's landing in its adsorbed state are assumed to have no barrier. An atom joins or leaves a solid, with no barrier, as a bare adatom. On a flat face a lone one usually lies well above the solid, so the last ligand may leave more easily at a real step or island. A metal atom can also do so with one of the face's O, as at a kink, and in a further run with one halogen. Either can give etching, which may or may not be real. Where DFT's layers of a compound film's own elements, or of Al or Zn, gather into islands, atoms also pass straight between those and the solids, which can speed etching as well as growth, though a step's values are a lone adatom's. Other atoms first have to leave theirs.", "simulation": "Our own mean-field rate equations, with 15 sites a nm² and nothing fitted to measurements, ran from the clean face for up to 100 cycles. Residues can go on building up for thousands, so even a growth that isn't marked as still changing may later fall, or stop. By-products never return, one with a metal, Si or B but no C or H leaves no faster than its vapour pressure in that functional allows (where it isn't also a reactant, and the calculated solids and 100 Pa of O2 can make it up; RPBE's is often many powers of ten above the others', and can give false etching), and the face keeps its structure. In a cycle, residues stay on top and block the face, and a solid that their chemical potentials favour is only noted. The precursor was also run by itself, on the steps that all its cycles on this face share, and once more with its metal's carbides, nitrides, oxides and phosphides free to grow and one atomic layer of the film within reach. Any carbon of its own can also become graphite, with no barrier, in a third such run, and in no other. In those three its own O, and its N except on a nitride, are crowded as its other fragments are. No other solid has a surface of its own, so the model can miss the growth of an oxide that ends a real window. The cycles ended sooner only where they repeated exactly, or were very slow to integrate. Any others are marked as still changing if their deposit varied by over 5% plus 0.005 atoms a nm² in the last 30, unless they swing. A swing's mean can depend on the time steps. The metal and each calculated compound of the film's two elements can grow, with no barrier to nucleation or to mixing, though a bare metal atom reaches a compound only through its pure solid, and one atomic layer of the earlier film can react in each cycle, or in the whole of a reactant's run by itself. Many windows rest on that depth. Si or B that nothing takes up stays adsorbed, so its dose limits itself by assumption. Bare foreign adatoms that are under 1e-20 a site name no solid, unless the face also holds islands of them, or bare carbon chains.", "crowding": "A fragment's binding weakens as in DFT's layers of it, or of one with the same two or more atoms other than H, and steeply beyond the densest, which a small cell can make too sharp for a large ligand. Any other, and NH3, is raised by the layer's spreading pressure times its van der Waals footprint, and if it's volatile by at most its binding. Any attraction in DFT's layers is left out, unless single atoms gather into islands. A gas with a calculated vapour pressure counts as volatile above 1e-4 Pa, a sharp switch that can itself start or stop the growth. Only this cycle's own layers lend their curves, so another cycle on this face may crowd the same fragment differently. A molecule that may lie on top of the layer takes almost no room, so one that evaporates slowly can pile up past a layer. A metal complex's saddle is raised as its reactants are, and any other by the mean of its two sides. There are no hydrogen bonds between unlike species, so NH3 and H2O are hindered too much. In 5678 of our rev-vdW-DF2 calculations of a fragment or a saddle in a layer of another, made after this rule was chosen, the mean rise was 0.52 eV, and 0.80 eV by this rule, whose mean error was 0.50 eV (77% of the rises' mean size). 40% of those layers were of O, CO, Cl or F, and 75% on pure metals. A full layer can jam, since a step's products need their whole size in it, which can give a false lack of growth. Growth can be very sensitive to those sizes: making one residue 7% smaller cut one cycle's a hundredfold, and giving fragments that differ only in H their own sizes, in place of one, moved some onsets by over 200 K, in several functionals alike. The model also assumes that H crowds only H, that bare metal atoms crowd only each other, that a co-reactant's own O, N, halogen, Si, B, Al or Zn species crowd only each other (but for O beside a halide or oxide precursor), and that all the rest crowd each other. In DFT's layers those groups do crowd each other. The assumption stands in for a real layer's defects and for reactions on top of it, so the groups' amounts can add up to more than a real face holds. One further run has a single group. Where a layer was calculated in two cells, and its lone fragment binds more strongly in the wider one than in the narrower, that gain is left out, as is any smaller repulsion."}, "checks_against_measurements": ["This model missed our pass mark against published processes (70% of each outcome right, and temperatures within 50 K, better than guessing their median and 75% in order). So did an earlier version, whose cases guided its changes. It ran at its own doses, on flat faces, and is fitted to no case, but wasn't built blind to any. Growth counted, self-limited or not, at any temperature that the paper tried, unless one foreign solid stayed favoured. The figures are rev-vdW-DF2's. Its new cases are too few for a pass. Of 6 processes that grew the metal, it grew it in 3, but all of those are just old cases with one more dose. In 6 that grew an oxide or a nitride, it grew no metal, but nothing else either. For 7 precursors, its temperatures of decomposition were a mean 219 K from the published ones (42% of the absolute temperature; +162 K with its sign), or 120 K (23%; +40 K) if their carbon can become graphite, against 85 K for guessing their median. Many of the published ones are only upper bounds, and one is disputed. On the old cases, which are no test of the changes, it grew the metal in 19 of the 24 that did (RPBE in 4, and rev-vdW-DF2 in 2 if every adsorbate crowds every other), and wrongly in 3 of the 11 that didn't. It was off by 78 K (16%; +58 K) in 18 lowest reported temperatures of growth, against 47 K for guessing, and by 267 K (50%; +255 K) in 8 of decomposition, or 126 K (24%; +37 K) with graphite, against 86 K. Temperatures outside 50 to 650 °C count as those ends, and without graphite 9 of the 15 precursors didn't decompose below 650 °C. Most of the processes that grew the metal burn the ligands of Ru, Rh or Ir, and none confirms the model's growth from a chloride, or of a silicide or an aluminide.", "Against the tabulated enthalpies of 26 whole reactions of 12 precursors (halides, carbonyls and RuO₄), for each molecule of precursor, the mean absolute error was 1.57 eV (47% of the mean size) in rev-vdW-DF2, 1.59 (47%) in r²SCAN+rVV10, 1.94 (57%) in optB88-vdW and 1.76 (52%) in RPBE. Every one was too far uphill in every method, so the methods' spread doesn't show this error. VASP repeated three of them in all but RPBE, and was a further 0.05 to 0.36 eV uphill (2% to 13% of the error). In rev-vdW-DF2, 93 differences between them of over 0.3 eV (5.1 on average) were 15% off, and 95% had the right sign. So rev-vdW-DF2 missed our pass mark (0.5 eV and 15%). For 3 that burn two precursors' ligands, the mean absolute error was 5.53 eV (8.9% of the mean size) in rev-vdW-DF2, 4.46 (7.1%) in r²SCAN+rVV10, 5.67 (9.1%) in optB88-vdW and 4.88 (7.8%) in RPBE. So rev-vdW-DF2 missed our pass mark (the same).", "Against 15 barriers of small molecules on Ru, Rh, Ir and NiAl, derived from measurements (three are those of functionals that match molecular beams, one of them RPBE), the mean absolute error was 0.41 eV (46% of the mean size) in rev-vdW-DF2, 0.50 (55%) in r²SCAN+rVV10, 0.35 (39%) in optB88-vdW and 0.16 (18%) in RPBE. On average rev-vdW-DF2 put the 7 from the gas 0.56 eV (77%) too low, the 5 splittings on the surface 0.29 eV (31%) too low and the 3 recombinations 0.28 eV (22%) too high. In rev-vdW-DF2, 29 differences between them of over 0.2 eV (0.87 on average) were 58% off, and 86% had the right sign. So rev-vdW-DF2 missed our pass mark (0.2 eV and 25%, with differences under 50% off and 85% right in sign). RPBE met it. Trends between faces are barely tested. No measured case had a halogen, a precursor or a large ligand, or was on Mo or a silicide.", "Against 9 binding energies of H, O and small molecules on Ru, Rh and Ir, derived from measurements, the mean absolute error was 0.33 eV (29% of the mean size) in rev-vdW-DF2, 0.49 (43%) in r²SCAN+rVV10, 0.33 (29%) in optB88-vdW and 0.29 (25%) in RPBE. In rev-vdW-DF2, all of them were too strong. RPBE's error is mostly that of NH₃ and two alkanes, which it binds too weakly or not at all. In rev-vdW-DF2, 7 differences between them of over 0.2 eV (0.61 on average) were 25% off, and 100% had the right sign. So rev-vdW-DF2 missed our pass mark (0.2 eV and 25%, with differences under 50% off and 85% right in sign). Trends between faces are barely tested. No measured case had a halogen, a precursor or a large ligand, or was on Mo or a compound."], "this_network": {"fragments": 70, "steps": {"with a saddle": 107, "with no saddle on their lowest proposed path": 5, "with an estimated top": 1}, "layers": 20}, "how_steps_are_given": "Each functional's list is the reaction energy and the barrier (electronic, in eV), and log10 of the rate constant per second at 200, 300 and 400 °C. All are for the bare face, and count from reactants that lie apart, so crowding changes them. A rate is the constant times each reactant's coverage, and a landing's is for one site at its dose's pressure. The bonds and the prefactor are rev-vdW-DF2's, and the prefactor goes with the electronic barrier at 300 °C. The lists of fastest steps rank only scissions, chosen transfers and desorption, and not additions or most other reverse steps, which may be faster.", "cycle": {"simulation": "rev-vdW-DF2's at 150 °C", "outcome": "unlimited growth, off the film's composition, with solid C favoured", "its last cycle's balance for each Co atom, to two figures, without traces but with side reactions, which an endless supply of gas can make huge": "0.39 Co2(CO)8(g) + 0.22 Co(CO)4(g) + 2 SiH3N(CH3)2(g) → CoSi2(s) + 0.47 CH3NCH2(g) + 0.61 C2H4(g) + 0.15 C2H2(g) + 1.5 HCN(g) + 4 CO(g) + 5.7 H2(g)", "route": "One closed route along that cycle's net flows, for one unit of CoSi2. Others run beside it, so its net reaction needn't be the balance.", "net": {"reaction": "1/2 Co2(CO)8(g) + 2 SiH3N(CH3)2(g) → CoSi2(s) + 2 CH3NCH2(g) + 4 CO(g) + 4 H2(g)", "electronic energy, and free energy at 200, 300 and 400 °C with each gas at 1 bar, in eV": {"rev-vdW-DF2": [4.4, -0.97, -1.94, -2.92], "r²SCAN+rVV10": [4.84, -0.53, -1.5, -2.47], "optB88-vdW": [4.61, -0.76, -1.73, -2.71], "RPBE": [3.78, -1.59, -2.56, -3.53]}, "agreement": "The functionals agree on the sign at 300 °C, where they differ by up to 1.06 eV, or 55% of its mean size.", "by_other_methods": {"about": "Enthalpy at 298 K, partly from measurement. The gases and the solid's free atoms are in each method, in Gaussians, with rev-vdW-DF2's vibrations. The atoms condense by their elements' measured enthalpies of sublimation (CRC Handbook, 2000), and a compound forms from its elements in rev-vdW-DF2. It has no spin–orbit coupling, whose lowering of a heavy atom would put deposition further downhill. No rate or simulation uses it. Against the tabulated enthalpies of 12 reductions of gaseous halides and oxides by H₂, the mean absolute error was 0.46 eV (20% of the mean size) in ωB97M-V, 0.55 (23%) in ωB97M(2) and 0.35 (15%) in CCSD(T). So ωB97M-V missed our pass mark (0.5 eV and 15%). On the 26 reactions by which the slabs' methods were checked, the mean absolute error was 0.72 eV (21% of the mean size) in ωB97M-V, 0.85 (25%) in ωB97M(2) and 0.32 (9.4%) in CCSD(T). On the 3 that burn ligands, the mean absolute error was 1.68 eV (2.7% of the mean size) in ωB97M-V, 1.68 (2.7%) in ωB97M(2) and 0.32 (2.1%) in CCSD(T) (on the 1 that gave a value). No scored case had Rh or Ir. The double hybrid ωB97M(2) can break down on Ni and Co complexes: it gives 4.0 eV for Ni(CO)4 → Ni + 4 CO, over twice CCSD(T)'s 1.9. No scored case had Co.", "enthalpy_at_25_°C_eV": {"ωB97M-V": 1.48, "ωB97M(2)": 5.28}}}, "doses": [{"dose": "Co2(CO)8", "sum": "1/2 Co2(CO)8(g) + Si* → CoSi(s) + 4 CO(g)", "steps": [{"step": "Co2(CO)8(g) → 2 Co(CO)2* + 4 CO*", "times": "1/2", "note": "No minimum was found for Co(CO)4*, whose pieces stand for it.", "rev-vdW-DF2": [-8.36, 0.0, 3.6, 2.5, 0.4], "r²SCAN+rVV10": [-9.05, 0.0, 2.9, 0.5, -1.3], "optB88-vdW": [-8.26, 0.0, 3.5, 2.0, -0.1], "RPBE": [-6.57, 0.0, -2.9, -4.4, -5.5]}, {"step": "Co(CO)2* → Co(CO)* + CO*", "note": "Its lowest proposed path had no saddle. Any further barrier is the height of a pose on that path over the lowest one.", "rev-vdW-DF2": [0.09, 9.2, 10.0, 10.6], "r²SCAN+rVV10": [0.05, 0.36, 9.4, 10.2, 10.8], "optB88-vdW": [0.11, 9.5, 10.3, 10.8], "RPBE": [0.04, 0.32, 9.9, 10.6, 11.1], "log10_prefactor": 13.4}, {"step": "Co(CO)* → Co* + CO*", "note": "Its lowest proposed path had no saddle. Any further barrier is the height of a pose on that path over the lowest one.", "rev-vdW-DF2": [0.09, 7.7, 8.4, 9.0], "r²SCAN+rVV10": [0.12, 0.37, 8.2, 8.9, 9.3], "optB88-vdW": [0.06, 0.39, 7.9, 8.6, 9.1], "RPBE": [-0.01, 0.46, 7.2, 8.1, 8.7], "log10_prefactor": 12.1}, {"step": "CO* → CO(g)", "times": "4", "rev-vdW-DF2": [2.08, 2.08, -5.6, -1.9, 0.6], "r²SCAN+rVV10": [2.26, 2.26, -7.5, -3.5, -0.7], "optB88-vdW": [2.04, 2.04, -5.2, -1.6, 0.9], "RPBE": [1.72, 1.72, -1.7, 1.3, 3.4], "log10_prefactor": 16.4}, {"step": "Co* → Co(s)", "note": "r²SCAN+rVV10's energy is left out, since the adatom's borrowed change with spin wouldn't cancel against the solid's own. That functional's simulation still uses it.", "reaction_energy_eV": {"rev-vdW-DF2": -1.12, "optB88-vdW": -1.08, "RPBE": -0.96}}, {"step": "1/2 Co(s) + Si* → 1/2 CoSi2(s)", "times": "2", "reaction_energy_eV": {"rev-vdW-DF2": -0.59, "r²SCAN+rVV10": -0.55, "optB88-vdW": -0.58, "RPBE": -0.57}}, {"step": "CoSi2(s) → CoSi(s) + Si*", "reaction_energy_eV": {"rev-vdW-DF2": 0.09, "r²SCAN+rVV10": 0.16, "optB88-vdW": 0.17, "RPBE": 0.09}}]}, {"dose": "SiH3N(CH3)2", "sum": "CoSi(s) + 2 SiH3N(CH3)2(g) → CoSi2(s) + 2 CH3NCH2(g) + 4 H2(g) + Si*", "steps": [{"step": "SiH3N(CH3)2(g) → SiH3N(CH3)2*", "times": "2", "rev-vdW-DF2": [-2.05, 0.0, 5.0, 4.9, 4.9], "r²SCAN+rVV10": [-2.34, 0.0, 5.0, 4.9, 4.9], "optB88-vdW": [-1.97, 0.0, 5.0, 4.9, 4.9], "RPBE": [-0.81, 0.0, 5.0, 4.9, 4.9]}, {"step": "SiH3N(CH3)2* → SiH2N(CH3)2* + H*, with no saddle by assumption", "times": "2", "note": "Many starts of SiH3N(CH3)2* fell apart as they relaxed on the learned potential PET-MAD, so the simulation lets it split and rejoin with no saddle, beside any path that has one. DFT didn't test that.", "reaction_energy_eV": {"rev-vdW-DF2": -0.26, "optB88-vdW": -0.12, "RPBE": -0.17}}, {"step": "SiH2N(CH3)2* → SiHN(CH3)2* + H*", "times": "2", "rev-vdW-DF2": [0.32, 9.6, 10.3, 10.8], "r²SCAN+rVV10": [0.36, 0.51, 8.4, 9.3, 10.0], "optB88-vdW": [0.31, 0.39, 9.8, 10.4, 10.9], "RPBE": [0.28, 0.33, 10.4, 11.0, 11.4], "bonds_at_the_saddle": "Si–H 2.36 Å", "log10_prefactor": 13.9}, {"step": "SiHN(CH3)2* → SiN(CH3)2* + H*", "times": "2", "rev-vdW-DF2": [0.36, 0.36, 9.7, 10.4, 10.9], "r²SCAN+rVV10": [0.51, 0.51, 8.1, 9.1, 9.8], "optB88-vdW": [0.37, 9.6, 10.4, 10.9], "RPBE": [0.31, 0.31, 10.2, 10.9, 11.3], "bonds_at_the_saddle": "Si–H 2.42 Å", "log10_prefactor": 13.6}, {"step": "SiN(CH3)2* → N(CH3)2* + Si*", "times": "2", "note": "Its lowest proposed path had no saddle. Any further barrier is the height of a pose on that path over the lowest one.", "rev-vdW-DF2": [-0.2, 0.32, 11.2, 11.8, 12.2], "r²SCAN+rVV10": [-0.23, 0.29, 11.5, 12.0, 12.4], "optB88-vdW": [-0.2, 0.29, 11.5, 12.0, 12.4], "RPBE": [-0.22, 0.28, 11.6, 12.1, 12.5], "log10_prefactor": 14.6}, {"step": "N(CH3)2* → CH3NCH2* + H*", "times": "2", "rev-vdW-DF2": [0.25, 0.79, 5.8, 7.0, 7.9], "r²SCAN+rVV10": [0.19, 0.74, 6.2, 7.4, 8.2], "optB88-vdW": [0.32, 0.9, 4.6, 6.1, 7.1], "RPBE": [0.37, 0.93, 4.3, 5.8, 6.9], "bonds_at_the_saddle": "C–H 1.67 Å", "log10_prefactor": 13.9}, {"step": "CH3NCH2* → CH3NCH2(g)", "times": "2", "rev-vdW-DF2": [1.88, 1.88, -1.0, 2.3, 4.6], "r²SCAN+rVV10": [2.12, 2.12, -3.5, 0.2, 2.8], "optB88-vdW": [1.84, 1.84, -0.6, 2.6, 4.9], "RPBE": [0.9, 0.9, 9.4, 10.9, 11.9], "log10_prefactor": 18.8}, {"step": "CoSi(s) + Si* → CoSi2(s)", "reaction_energy_eV": {"rev-vdW-DF2": -0.09, "r²SCAN+rVV10": -0.16, "optB88-vdW": -0.17, "RPBE": -0.09}}, {"step": "2 H* → H2*", "times": "4", "rev-vdW-DF2": [-0.21, 0.22, 11.6, 12.0, 12.3], "r²SCAN+rVV10": [-0.26, 0.16, 12.2, 12.5, 12.7], "optB88-vdW": [-0.2, 0.26, 11.1, 11.6, 11.9], "RPBE": [-0.21, 0.26, 11.1, 11.6, 11.9], "bonds_at_the_saddle": "H–H 1.97 Å", "log10_prefactor": 13.9}, {"step": "H2* → H2(g)", "times": "4", "rev-vdW-DF2": [0.66, 0.66, 8.5, 9.6, 10.3], "r²SCAN+rVV10": [0.83, 0.83, 6.6, 8.0, 9.0], "optB88-vdW": [0.59, 0.59, 9.2, 10.2, 10.8], "RPBE": [0.44, 0.44, 10.8, 11.5, 11.9], "log10_prefactor": 15.3}]}]}, "competing_reactions": {"fastest_steps_of_each_reactant_and_ligand": {"SiH3N(CH3)2*": [{"step": "SiH3N(CH3)2* → SiH2N(CH3)2* + H*", "rev-vdW-DF2": [-0.26, 0.07, 12.8, 12.9, 12.9], "r²SCAN+rVV10": [0.09, 12.6, 12.7, 12.8], "optB88-vdW": [-0.12, 0.09, 12.6, 12.7, 12.8], "RPBE": [-0.17, 0.08, 12.7, 12.8, 12.9], "bonds_at_the_saddle": "Si–H 2.26 Å", "log10_prefactor": 13.5}, {"step": "SiH3N(CH3)2* → N(CH3)2* + SiH3*", "rev-vdW-DF2": [-0.02, 2.3, 4.2, 5.5], "r²SCAN+rVV10": [-0.06, 1.12, 1.3, 3.3, 4.7], "optB88-vdW": [0.06, 1.03, 2.2, 4.1, 5.4], "RPBE": [-0.05, 1.05, 2.0, 3.9, 5.2], "bonds_at_the_saddle": "N–Si 2.64 Å", "log10_prefactor": 13.1}, {"step": "SiH3N(CH3)2* → SiH3N(CH3)2(g)", "rev-vdW-DF2": [2.05, 2.05, -2.8, 0.9, 3.4], "r²SCAN+rVV10": [2.34, 2.34, -5.9, -1.7, 1.3], "optB88-vdW": [1.97, 1.97, -1.9, 1.6, 4.0], "RPBE": [0.81, 0.81, 10.5, 11.8, 12.7], "log10_prefactor": 18.9}], "CO*": [{"step": "CO* → CO(g)", "values": "as above"}, {"step": "CO* → C* + O*", "rev-vdW-DF2": [1.45, 2.74, -16.5, -11.6, -8.1], "r²SCAN+rVV10": [1.52, 2.84, -17.6, -12.5, -8.9], "optB88-vdW": [1.36, 2.79, -17.1, -12.0, -8.5], "RPBE": [2.04, 3.03, -19.7, -14.2, -10.3], "bonds_at_the_saddle": "C–O 1.86 Å", "log10_prefactor": 12.5}]}, "the_precursor_alone": {"about": "One dose and purge of the precursor on the clean face at 400 °C, in rev-vdW-DF2's simulation.", "gases_given_off_less_taken_up_per_nm2": {"CO(g)": 620000, "Co(CO)4(g)": -160000, "Co2(CO)8(g)": -81}, "left_on_each_nm2": {"Co*": 0.12}, "one_of_its_routes": "Co(CO)4(g) → Co(s) + 4 CO(g)", "steps": [{"step": "Co(CO)4(g) → Co(CO)2* + 2 CO*", "note": "No minimum was found for Co(CO)4*, whose pieces stand for it.", "rev-vdW-DF2": [-5.04, 0.0, 2.8, 3.7, 3.7], "r²SCAN+rVV10": [-5.26, 0.0, 3.7, 3.7, 3.7], "optB88-vdW": [-4.95, 0.0, 3.1, 3.7, 3.7], "RPBE": [-3.74, 0.0, 3.8, 3.7, 3.7]}, {"step": "Co(CO)2* → Co(CO)* + CO*", "values": "as above"}, {"step": "Co(CO)* → Co* + CO*", "values": "as above"}, {"step": "CO* → CO(g)", "times": "4", "values": "as above"}, {"step": "Co* → Co(s)", "values": "as above"}]}, "by_thermodynamics": {"about": "Each reactant's most favourable overall reaction by itself or with the film, whatever its rate, among the calculated solids and this network's gases, by rev-vdW-DF2's free energy at 300 °C.", "Co2(CO)8": {"reaction": "5 CoSi(s) + Co(CO)4(g) → 3 Co2Si(s) + 2 SiO2(s) + 4 C(s)", "electronic energy, and free energy at 200, 300 and 400 °C with each gas at 1 bar, in eV": {"rev-vdW-DF2": [-10.47, -8.65, -8.3, -7.95], "r²SCAN+rVV10": [-11.63, -9.82, -9.47, -9.12], "optB88-vdW": [-11.16, -9.34, -8.99, -8.64], "RPBE": [-7.82, -6.01, -5.66, -5.31]}, "agreement": "The functionals agree on the sign at 300 °C, where they differ by up to 3.81 eV, or 47% of its mean size."}, "SiH3N(CH3)2": {"reaction": "SiH3N(CH3)2(g) → 1/4 Si3N4(s) + 1/4 SiC(s) + H2(g) + 7/4 CH4(g)", "electronic energy, and free energy at 200, 300 and 400 °C with each gas at 1 bar, in eV": {"rev-vdW-DF2": [-2.97, -3.84, -4.0, -4.16], "r²SCAN+rVV10": [-3.24, -4.11, -4.27, -4.43], "optB88-vdW": [-3.0, -3.87, -4.04, -4.19], "RPBE": [-2.63, -3.5, -3.66, -3.82]}, "agreement": "The functionals agree on the sign at 300 °C, where they differ by up to 0.61 eV, or 15% of its mean size."}}, "decomposition_in_the_gas": {"method": "Single points in Gaussian bases in our DFT code, on PBE0-D3(BJ) structures, for the single steps that a search with the learned potential OrbMol-v2 found likeliest. Saddles have transition-state theory's rates, and bonds that break without one a ceiling, from rejoining at every collision. The rates are for 10 Pa of the vapour in 100 Pa of N2, and are forward ones alone, so less is lost where the products rejoin. Surfaces, chains and routes of several steps aren't counted, and can be far faster. Against 5 measured rates of silanes' and aluminium alkyls' eliminations at high pressure, the rates were off by a mean factor of 18.1 in ωB97M-V, 19.8 in PBE0-D3(BJ) and 86.0 in r²SCAN-D4. As free-energy barriers, in ωB97M-V, 8 differences between them of over 0.2 eV (0.68 on average) were 29% off, and 100% had the right sign. So ωB97M-V missed our pass mark (tenfold, with differences under 50% off and 85% right in sign). No transition metal's rate was checked, nor the slowing at low pressure. These rates aren't in the simulation.", "Co2(CO)8": {"fastest_at_400_°C": "Co(CO)4 → Co(CO)3 + CO", "doubts": ["Some of these results are doubtful; see the notes after them."], "log10 of a ceiling on the calculated channels' forward rate per second at 200, 300 and 400 °C": {"ωB97M-V": [3.9, 5.0, 5.7], "PBE0-D3(BJ)": [2.6, 4.2, 5.1], "r²SCAN-D4": [4.0, 2.8, 4.0], "ωB97M(2)": [-4.2, -0.1, 2.8], "CCSD(T)": [4.8, 3.4, 4.5]}, "note": "The rate also counts the bridged molecule's own channels, which fade as it splits, so it can fall with temperature.", "notes_on_the_results": {"doubts": ["ωB97M-V's energy of Co(CO)4 → Co(CO)3 + CO is 36 kJ/mol below CCSD(T)'s 147 (both electronic), so the main value is unsure.", "The energy of Co(CO)4 → Co(CO)3 + CO by ωB97M(2) lies 40 kJ/mol outside the other functionals' 111 to 160 (all electronic). Either side may be wrong."]}}, "SiH3N(CH3)2": {"fastest_at_400_°C": "SiH3N(CH3)2 → SiHN(CH3)2 + H2", "log10 of the calculated channels' forward rate per second at 200, 300 and 400 °C": {"ωB97M-V": [-14.8, -9.8, -6.3], "PBE0-D3(BJ)": [-13.4, -8.7, -5.3], "r²SCAN-D4": [-12.9, -8.3, -4.9], "ωB97M(2)": [-15.8, -10.6, -7.0], "CCSD(T)": [-15.0, -10.0, -6.5]}}}}, "simulated_growth": {"about": "Simulated every 25 °C. Growth is the metal's atoms a nm² in the last cycle, and counts from 0.15. It's unlimited, as in chemical vapour deposition, if it's over 30 or if a dose of the precursor by itself still deposits over a quarter as much after 200 to 1,900 s of it, on the shared steps, which lack any traps or routes that this cycle's add. That deposit may then still be changing, by tenfold or more. What one reactant deposits otherwise is named at about that share, and etching is a net loss of the metal. Such rates assume an endless supply of gas. Self-limited growth needn't be saturated, since the cycle may clear the residues that stop a reactant by itself. A window is where growth is self-limited, the metal's share of the deposit is within 9 at.% of the film's, the precursor doesn't go on depositing with its residues, and no foreign solid is named. One is named only if it's favoured at the end of every dose (in unlimited growth, of the precursor's), among the elements and the incomplete set of compounds, nearly all binary, that were calculated. The face also has to hold over one atom a nm² of each of its foreign elements, even if only in whole ligands, so a solid may be favoured within a window too. Of several, the one that gains most for each of its atoms is named, though another may be more stable. Where the cycles swing, and no solid passes that test in all of them, one that passes it in over half of them is named. All four functionals put every checked deposition from a halide, a carbonyl or RuO4 too far uphill, by about half of its enthalpy's mean size, so a lack of growth, or etching, may be false even where they agree.", "doubt": "Any metal from the precursor by itself grows at this compound face's rates, though it would soon cover the face, so such growth may be false. The precursor's carbon has no sink in the model's main runs, so any that stays shuts the face, and limits the growth by assumption. A lack of deposition by the precursor alone, or a window's upper end, is therefore no sign that it's stable. In the other limit, if its carbon can also become graphite with no barrier, which may be too easy, the precursor alone first goes on depositing at 125 °C in rev-vdW-DF2. Only bare C atoms and chains become graphite, so any other fragments can jam the face, and delay that by over 100 K. At 275 °C in r²SCAN+rVV10; 225 to 250 °C in RPBE the cycles don't settle, but swing, and their mean is given. Such swings need the model's uniform layer, and may not be real.", "rev-vdW-DF2": {"outcomes": {"50 to 75 °C": "no growth of CoSi", "100 to 125 °C": "no growth of CoSi, with solid C favoured", "150 to 650 °C": "unlimited growth, off the film's composition, with solid C favoured"}, "°C": [100, 150, 200, 250, 300, 350, 400], "Co in a cycle": [0, 1.9, 2.9, 39, 2200, 160000, 160000], "Si in a cycle": [0, 3.9, 5.7, 4400, 320000, 310000], "Co from the precursor alone, with no sink for its carbon": [0, 4.0, 7.5, 150, 4300, 160000, 160000], "Co from the precursor alone, if its residues can form solids, and its carbon graphite, with no barrier": [0, 4.0, 7.5, 150, 4300, 160000, 160000], "earlier_cycles_that_did_grow_where_the_last_doesn't,_if_ten_or_more": {"100 °C": 11}, "C left in broken ligands by its first dose": [0, 0, 0, 0, 0, 0, 0], "at_125_°C_where_the_cycles_give_no_growth": {"left_on_each_nm2": {"Si*": 15, "CH3NC*": 5.5, "CHNC*": 1.3}, "most_limiting_step": "Co(CO)2* → Co(CO)* + CO*, in the dose and purge of SiH3N(CH3)2. Its barrier on the bare face is 0.38 eV. Made ten times faster both ways, it raises the growth a few cycles later from 2.2e-07 to 2.2e-06, the most of 22 tried that pile up no residue. Over the last 20 of 200 more cycles the mean growth is 4.6e-07 with that haste, and 4.6e-08 without."}}, "r²SCAN+rVV10": {"°C": [100, 150, 200, 250, 300, 350, 400], "Co in a cycle": [0, 0.0098, 160000], "Si in a cycle": [0, 0.02, 310000], "Co from the precursor alone, with no sink for its carbon": [0, 4.0, 160000, 160000], "Co from the precursor alone, if its residues can form solids, and its carbon graphite, with no barrier": [0, 4.0, 160000, 160000], "where_the_layer_swings_from_cycle_to_cycle_so_that_the_last_ones'_mean_is_given": "275 °C", "C left in broken ligands by its first dose": [0, 0, 0, 0, 0, 0, 0], "at_150_°C_where_the_cycles_give_no_growth": {"left_on_each_nm2": {"Si*": 14, "CH3NC*": 6.3, "CHNC*": 0.68}}}, "optB88-vdW": {"outcomes": {"50 to 75 °C": "no growth of CoSi", "100 °C": "self-limited growth, off the film's composition, with solid C favoured", "125 to 650 °C": "unlimited growth, off the film's composition, with solid C favoured"}, "°C": [100, 150, 200, 250, 300, 350, 400], "Co in a cycle": [0.72, 2.1, 4.8, 73, 160000, 160000], "Si in a cycle": [1.4, 4.2, 9.6, 150, 5100, 320000, 310000], "Co from the precursor alone, with no sink for its carbon": [0, 4.0, 7.1, 150, 4800, 160000, 160000], "Co from the precursor alone, if its residues can form solids, and its carbon graphite, with no barrier": [0, 4.0, 7.1, 150, 4800, 160000, 160000], "C left in broken ligands by its first dose": [0, 0, 0, 0, 0, 0, 0], "at_75_°C_where_the_cycles_give_no_growth": {"left_on_each_nm2": {"Si*": 13, "Co(CO)2*": 4.0}, "most_limiting_step": "Co(CO)2* → Co(CO)* + CO*, in the dose and purge of SiH3N(CH3)2. Its barrier on the bare face is 0.35 eV. Made ten times faster both ways, it raises the growth a few cycles later from 8.3e-05 to 0.067, the most of 14 tried that pile up no residue. Over the last 20 of 200 more cycles the mean growth is 0.067 with that haste, and 8.3e-05 without."}}, "RPBE": {"outcomes": {"50 °C": "unlimited growth, off the film's composition", "75 to 100 °C": "no growth of CoSi, with solid C favoured", "125 to 200 °C": "unlimited growth, off the film's composition, with solid C favoured", "225 to 525 °C": "unlimited growth, with solid C favoured", "550 to 650 °C": "unlimited growth"}, "°C": [100, 150, 200, 250, 300, 350, 400], "Co in a cycle": [0.075, 12, 1100, 71000, 170000, 160000, 160000], "Si in a cycle": [0.15, 25, 2200, 71000, 170000, 170000, 180000], "Co from the precursor alone, with no sink for its carbon": [42, 1800, 30000, 180000, 170000, 160000, 160000], "Co from the precursor alone, if its residues can form solids, and its carbon graphite, with no barrier": [42, 1800, 30000, 180000, 170000, 160000, 160000], "still_changing_in_the_last_cycle": "150 °C", "earlier_cycles_that_did_grow_where_the_last_doesn't,_if_ten_or_more": {"75 °C": 12, "100 °C": 25}, "where_the_layer_swings_from_cycle_to_cycle_so_that_the_last_ones'_mean_is_given": "225 to 250 °C", "C left in broken ligands by its first dose": [0, 0, 0, 0, 0, 0, 0]}, "rev-vdW-DF2, if every adsorbate crowds every other": {"50 to 75 °C": "no growth of CoSi", "100 °C": "self-limited growth, off the film's composition, with solid C favoured", "125 °C": "no growth of CoSi", "150 to 200 °C": "unlimited growth, off the film's composition", "225 to 650 °C": "unlimited growth, off the film's composition, with solid C favoured"}}, "one_simulated_cycle": {"about": "Cycle 100 of rev-vdW-DF2's simulation at 150 °C, on each nm². Only the largest amounts are given.", "doses": [{"dose": "Co2(CO)8", "gases_given_off_less_taken_up": {"CO(g)": 5.9, "Co2(CO)8(g)": -0.76, "HCN(g)": 0.48, "Co(CO)4(g)": -0.43, "C2H2(g)": 0.2, "C2H4(g)": 0.031}, "left_after_its_purge": {"Si*": 13, "CO*": 2.3, "CHNC*": 1.9, "C2*": 1.2, "CN*": 0.14}, "change_in_solids": {"CoSi(s)": 2.2, "CoSi2(s)": -0.24}}, {"dose": "SiH3N(CH3)2", "gases_given_off_less_taken_up": {"H2(g)": 11, "SiH3N(CH3)2(g)": -3.9, "HCN(g)": 2.5, "CO(g)": 1.8, "C2H4(g)": 1.1, "CH3NCH2(g)": 0.91, "C2H2(g)": 0.1}, "left_after_its_purge": {"Si*": 14, "CHNC*": 1.4, "C2*": 1.0, "CN*": 1.0, "CH*": 0.76, "CO*": 0.53}, "change_in_solids": {"CoSi2(s)": 2.2, "CoSi(s)": -2.2}}]}, "simulated_window_up_to_400_°C": {"rev-vdW-DF2": "none", "r²SCAN+rVV10": "none", "optB88-vdW": "none", "RPBE": "none", "agreement": "No functional has one.", "rev-vdW-DF2, if every adsorbate crowds every other": "none", "self-limited growth, without the window's other conditions": {"rev-vdW-DF2": "none", "r²SCAN+rVV10": "none", "optB88-vdW": "100 °C", "RPBE": "none"}}}